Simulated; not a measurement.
{"formula": "Mg2Mn3O8", "space_group": "C2/m", "property": "band gap", "method": {"name": "HSE06, without phonons or spin–orbit coupling", "program": "dft", "known_error": "In our tests on 44 magnetic insulators of 3d metals, HSE06 missed the measured gap, mostly an edge of absorption, by 0.7 eV on average, and was usually too wide."}, "notes": ["Whether the gap is direct is judged in the zone of the magnetic cell, which is twice as large as the crystal's primitive cell and folds its bands.", "Excitations within a partly filled d shell can absorb light far below this gap.", "The remaining notes are on the crystal's structure and ground state.", "r²SCAN+U can choose the wrong magnetic order, or give one to a crystal that really has none."], "values": {"band_gap_eV": 3.7, "gap_type": "indirect", "least_direct_gap_eV": 3.8, "sizes_of_the_largest_moments_within_atomic_spheres_μB": {"Mn": 2.65}}, "structure": {"cell": {"a": 10.092, "b": 5.678, "c": 4.829, "beta": 107.95}, "sites": [["Mg", "4i", 0.279, 0, 0.8577], ["Mn", "2a", 0, 0, 0], ["Mn", "4h", 0, 0.2604, 0.5], ["O", "4i", 0.1036, 0, 0.4016], ["O", "4i", 0.3932, 0, 0.5777], ["O", "8j", 0.1133, 0.2268, 0.8921]], "relaxed_in": "r²SCAN+U (U = 1.7 eV on Mn)", "starting_structure": "a calculated one from the Materials Project"}, "ground_state": {"method": "r²SCAN+U", "program": "dft", "energy_above_hull_meV_per_atom": 6, "band_gap_eV": 2.52, "magnetic_order": "antiferromagnetic"}, "notes_on_the_results": {"notes": ["The remaining notes are on the crystal's structure and ground state.", "The crystal lies 6 meV per atom above another structure of this formula, one built by analogy with a form of Ca₂Pt₃O₈, in space group R-3m."]}, "run_times": {"this_property": ["HSE06 single point with band energies (26 atoms, 30 k-points, bands at 10 k-points, spin-polarised): 61 s on 16 vCPUs (AMD EPYC)."]}}